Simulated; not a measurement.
{"material": "Sr₀.₅Pb₀.₅SnO₃/KNbO₃ on KNbO₃(001)", "family": "junctions of perovskite oxides", "design": {"substrate": "KNbO3", "face": "001", "first": "Sr0.5Pb0.5SnO3", "second": "KNbO3"}, "junction": "Sr₀.₅Pb₀.₅SnO₃/KNbO₃ on KNbO₃(001)", "structure": "perovskite", "substrate": "KNbO₃", "face": "(001)", "method": {"program": "dft", "version": "0.2.0 for most permittivities and relaxations of superlattices", "settings": "PAW at 520 eV. Each layer is relaxed in r²SCAN as a strained bulk crystal. Its band edges are those of a dielectric-dependent hybrid, which is PBE0 with its share of exact exchange set once to the inverse of the layer's electronic permittivity in r²SCAN. r²SCAN adds the shifts from a finer k-mesh and from spin–orbit coupling. The potentials at the atoms of an r²SCAN superlattice line up the two layers, whose middles are held while the interfaces relax, and the barriers are the mean of its two interfaces'."}, "check_against_measurements": {"summary": "The barrier for holes was compared with five measured junctions (Schafranek et al., 2011; Treske et al., 2015; Baniecki et al., 2017; Kim et al., 2019; Hoffmann et al., 2026), which are too few for a verdict. Two of the five are photoemission values that their authors think 0.3 and 0.4 eV too small, and two more junctions were left out since laboratories disagree. Its mean error was 0.58 eV in a value, more than the measured values' mean size of 0.34 eV, and 0.43 eV in a change between two junctions, which beats predicting no change (0.73 eV) only through one of the five. Two barriers calculated as 1.1 eV were measured as 0.16 and 0.30 eV, and one calculated as −0.54 eV as 0.15 eV. HSE06, which hadn't been chosen beforehand, did better on the same five, with 0.37 eV in a value and 0.16 eV in a change. The barrier for electrons did worse than predicting no change, with a mean error of 1.2 eV on six junctions, whose values were derived from valence offsets and gaps, or from tunnelling fits that their authors call underestimates (Kim et al., 2017 and 2019; Cho et al., 2021). Alloys and the gaps are unchecked.", "properties": {"barrier for holes": {"bar": "missed, with too few cases, an error in a change of 0.43 eV, against a bar of 0.35 and 0.73 for predicting no change, and an error in a value of 0.58 eV, against a bar of 0.17", "least_change_taken_as_resolved": "0.75 eV"}}, "failed": {"barrier for electrons": "an error in a change of 0.83 eV, against a bar of 0.13 and 0.27 for predicting no change"}}, "warnings": "An alloy is one small ordered cell, the interfaces are undoped, and the atoms don't vibrate. Whether a layer could be grown, or would relax its strain, separate or take another structure, is untested. Each bulk layer keeps a centre of inversion, so a ferroelectric is calculated unpolarised. The superlattice's free planes can polarise. In five junctions with a titanate, barring their moves in the plane changed the r²SCAN line-up by up to 0.05 eV. Relaxed in the DFT code's r²SCAN, eleven alloys' lattice constants lay from 0.1% below to 0.8% above the interpolated ones, so an alloy's strains can be out by that much. Two B cations in equal amounts are in rock-salt order, whose gap may be far from a random alloy's. The layers share an AO plane at one interface and a BO₂ plane at the other, and the barriers are the mean of the two. Those planes leave no charge even where the cations' valences differ, so any electron gas is left out.", "definitions": "The barrier for electrons is the second layer's conduction edge less the first's, and that for holes is the first's valence edge less the second's. Of the four methods, the last is the result, and the only one that the check against measurements speaks of. The substrate only sets the lattice in the plane. Strain is positive under tension, against a lattice that in an alloy is interpolated linearly between calculated ones.", "barriers_from_the_first_layer_into_the_second_eV": {"r²SCAN": {"electrons": -0.963, "holes": 0.58}, "HSE06": {"electrons": -0.91, "holes": 0.758}, "dielectric-dependent hybrid": {"electrons": -0.971, "holes": 0.518}, "that hybrid with spin–orbit coupling": {"electrons": -0.999, "holes": 0.521}}, "calculated_alignment": "staggered (type II)", "layers": [{"material": "Sr₀.₅Pb₀.₅SnO₃", "is_an_ordered_model_of_an_alloy": true, "strains_along_the_cell_vectors_in_the_plane_percent": [-1.55, -1.55], "principal_strains_in_the_plane_percent": [-1.55, -1.55], "strain_along_the_growth_percent": 1.56, "mean_bonds_A": {"Sn–O": 2.055}, "mean_B_O_B_angles_degrees": {"in the plane": 157.0, "across the plane": 162.0}, "electronic_permittivity_r2scan": 4.71, "share_of_exact_exchange": 0.212, "orbitals_of_the_edges_r2scan": {"valence": {"O 2s": 0.009, "O 2p": 0.683, "Sn 5p": 0.017, "Pb 6s": 0.289}, "conduction": {"O 2s": 0.151, "O 2p": 0.252, "Sn 5s": 0.535, "Sr 5s": 0.016, "Pb 6s": 0.042}}, "gap_eV": {"r²SCAN": 2.33, "HSE06": 2.981, "dielectric-dependent hybrid": 3.386, "that hybrid with spin–orbit coupling": 3.367}, "structure_before_relaxing_A": {"symbols": ["O", "O", "O", "O", "O", "O", "O", "O", "O", "O", "O", "O", "Sn", "Sn", "Sn", "Sn", "Sr", "Pb", "Sr", "Pb"], "cell": [[5.652, 0.0, 0.0], [0.0, 5.652, 0.0], [0.0, 0.0, 8.195468]], "positions": [[1.2717, 1.5543, -0.204887], [4.0977, 1.2717, 0.204887], [1.5543, 4.3803, -0.204887], [4.3803, 4.0977, 0.204887], [0.2826, 0.0, 2.048867], [2.5434, 2.826, 2.048867], [1.2717, 1.5543, 4.302621], [4.0977, 1.2717, 3.892847], [1.5543, 4.3803, 4.302621], [4.3803, 4.0977, 3.892847], [-0.2826, 0.0, 6.146601], [3.1086, 2.826, 6.146601], [0.0, 0.0, 0.0], [2.826, 2.826, 0.0], [0.0, 0.0, 4.097734], [2.826, 2.826, 4.097734], [2.826, 0.0, 2.048867], [0.0, 2.826, 2.048867], [2.826, 0.0, 6.146601], [0.0, 2.826, 6.146601]]}, "structure_after_relaxing_A": {"symbols": ["O", "O", "O", "O", "O", "O", "O", "O", "O", "O", "O", "O", "Sn", "Sn", "Sn", "Sn", "Sr", "Pb", "Sr", "Pb"], "cell": [[5.652, 0.0, 0.0], [0.0, 5.652, 0.0], [0.0, 0.0, 8.245637]], "positions": [[1.20585, 1.61956, 7.960946], [3.985532, 1.163294, 0.192562], [1.666468, 4.488706, 8.053075], [4.44615, 4.03244, 0.284691], [0.315267, 0.075631, 2.061409], [2.4985, 2.839456, 2.061409], [1.20585, 1.61956, 4.40751], [3.985532, 1.163294, 3.930257], [1.666468, 4.488706, 4.31538], [4.44615, 4.03244, 3.838127], [5.336733, -0.075631, 6.184228], [3.1535, 2.812544, 6.184228], [-0.0, -0.0, 0.0], [2.826, 2.826, 0.0], [-0.0, -0.0, 4.122819], [2.826, 2.826, 4.122819], [2.85832, -0.132298, 2.061409], [0.006675, 2.719775, 2.061409], [2.79368, 0.132298, 6.184228], [-0.006675, 2.932225, 6.184228]]}}, {"material": "KNbO₃", "is_an_ordered_model_of_an_alloy": false, "strains_along_the_cell_vectors_in_the_plane_percent": [0.0, 0.0], "principal_strains_in_the_plane_percent": [0.0, 0.0], "strain_along_the_growth_percent": 0.0, "mean_bonds_A": {"Nb–O": 1.998}, "mean_B_O_B_angles_degrees": {"in the plane": 180.0, "across the plane": 180.0}, "electronic_permittivity_r2scan": 5.73, "share_of_exact_exchange": 0.174, "orbitals_of_the_edges_r2scan": {"valence": {"O 2p": 1.0}, "conduction": {"Nb 4d": 1.0}}, "gap_eV": {"r²SCAN": 1.947, "HSE06": 2.828, "dielectric-dependent hybrid": 2.934, "that hybrid with spin–orbit coupling": 2.889}, "structure_before_relaxing_A": {"symbols": ["O", "O", "O", "O", "O", "O", "O", "O", "O", "O", "O", "O", "Nb", "Nb", "Nb", "Nb", "K", "K", "K", "K"], "cell": [[5.652, 0.0, 0.0], [0.0, 5.652, 0.0], [0.0, 0.0, 7.992]], "positions": [[1.2717, 1.5543, -0.199828], [4.0977, 1.2717, 0.199828], [1.5543, 4.3803, -0.199828], [4.3803, 4.0977, 0.199828], [0.28256, 0.0, 1.998], [2.54344, 2.826, 1.998], [1.2717, 1.5543, 4.195828], [4.0977, 1.2717, 3.796172], [1.5543, 4.3803, 4.195828], [4.3803, 4.0977, 3.796172], [-0.28256, 0.0, 5.994], [3.10856, 2.826, 5.994], [0.0, 0.0, 0.0], [2.826, 2.826, 0.0], [0.0, 0.0, 3.996], [2.826, 2.826, 3.996], [2.826, 0.0, 1.998], [0.0, 2.826, 1.998], [2.826, 0.0, 5.994], [0.0, 2.826, 5.994]]}, "structure_after_relaxing_A": {"symbols": ["O", "O", "O", "O", "O", "O", "O", "O", "O", "O", "O", "O", "Nb", "Nb", "Nb", "Nb", "K", "K", "K", "K"], "cell": [[5.652, 0.0, 0.0], [0.0, 5.652, 0.0], [0.0, 0.0, 7.992261]], "positions": [[1.413109, 1.412932, 7.992041], [4.239109, 1.413068, 0.00022], [1.412891, 4.238932, 7.992041], [4.238891, 4.239068, 0.00022], [-0.000508, -0.000347, 1.998065], [2.826508, 2.825653, 1.998065], [1.413109, 1.412932, 3.99635], [4.239109, 1.413068, 3.99591], [1.412891, 4.238932, 3.99635], [4.238891, 4.239068, 3.99591], [5.652508, 0.000347, 5.994196], [2.825492, 2.826347, 5.994196], [0.0, -0.0, 0.0], [2.826, 2.826, 0.0], [0.0, -0.0, 3.99613], [2.826, 2.826, 3.99613], [2.825328, -0.000307, 1.998065], [0.000672, 2.825693, 1.998065], [2.826672, 0.000307, 5.994196], [-0.000672, 2.826307, 5.994196]]}}], "superlattice": {"thicknesses_A": {"KNbO₃": 22.0, "Sr₀.₅Pb₀.₅SnO₃": 26.8}, "atoms_held": [1, 3, 6, 8, 11, 14, 17, 20, 23, 26, 29, 31, 34, 36, 39, 42, 45, 48, 51, 53, 56, 59, 63, 66, 70, 73, 76, 79, 82, 85, 89, 92, 95, 98, 102, 105, 108, 111, 115, 118], "structure_before_relaxing_A": {"symbols": ["O", "O", "O", "O", "O", "O", "O", "O", "O", "O", "O", "O", "O", "O", "O", "O", "O", "O", "O", "O", "O", "O", "O", "O", "O", "O", "O", "O", "O", "O", "O", "O", "O", "Nb", "Nb", "Nb", "Nb", "Nb", "Nb", "Nb", "Nb", "Nb", "Nb", "Nb", "K", "K", "K", "K", "K", "K", "K", "K", "K", "K", "K", "O", "O", "O", "O", "O", "O", "O", "O", "O", "O", "O", "O", "O", "O", "O", "O", "O", "O", "O", "O", "O", "O", "O", "O", "O", "O", "O", "O", "O", "O", "O", "O", "O", "O", "O", "O", "O", "O", "O", "Sn", "Sn", "Sn", "Sn", "Sn", "Sn", "Sn", "Sn", "Sn", "Sn", "Sn", "Sn", "Sn", "Sr", "Sr", "Sr", "Pb", "Pb", "Pb", "Sr", "Sr", "Sr", "Sr", "Pb", "Pb", "Pb"], "cell": [[5.652, 0.0, 0.0], [0.0, 5.652, 0.0], [0.0, 0.0, 48.777038]], "positions": [[1.413109, 1.412932, 48.776818], [1.413109, 1.412932, 7.992041], [1.413109, 1.412932, 15.984302], [4.239109, 1.413068, 7.992481], [4.239109, 1.413068, 15.984742], [1.412891, 4.238932, 48.776818], [1.412891, 4.238932, 7.992041], [1.412891, 4.238932, 15.984302], [4.238891, 4.239068, 7.992481], [4.238891, 4.239068, 15.984742], [5.651492, 5.651653, 1.998065], [5.651492, 5.651653, 9.990326], [5.651492, 5.651653, 17.982587], [2.826508, 2.825653, 1.998065], [2.826508, 2.825653, 9.990326], [2.826508, 2.825653, 17.982587], [1.413109, 1.412932, 3.99635], [1.413109, 1.412932, 11.988611], [1.413109, 1.412932, 19.980872], [4.239109, 1.413068, 3.99591], [4.239109, 1.413068, 11.988171], [4.239109, 1.413068, 19.980432], [1.412891, 4.238932, 3.99635], [1.412891, 4.238932, 11.988611], [1.412891, 4.238932, 19.980872], [4.238891, 4.239068, 3.99591], [4.238891, 4.239068, 11.988171], [4.238891, 4.239068, 19.980432], [0.000508, 0.000347, 5.994196], [0.000508, 0.000347, 13.986457], [2.825492, 2.826347, 5.994196], [2.825492, 2.826347, 13.986457], [2.825492, 2.826347, 21.978718], [-0.0, -0.0, 0.0], [-0.0, -0.0, 7.992261], [-0.0, -0.0, 15.984522], [2.826, 2.826, 7.992261], [2.826, 2.826, 15.984522], [-0.0, -0.0, 3.99613], [-0.0, -0.0, 11.988391], [-0.0, -0.0, 19.980652], [2.826, 2.826, 3.99613], [2.826, 2.826, 11.988391], [2.826, 2.826, 19.980652], [2.825328, 5.651693, 1.998065], [2.825328, 5.651693, 9.990326], [2.825328, 5.651693, 17.982587], [0.000672, 2.825693, 1.998065], [0.000672, 2.825693, 9.990326], [0.000672, 2.825693, 17.982587], [2.826672, 0.000307, 5.994196], [2.826672, 0.000307, 13.986457], [5.651328, 2.826307, 5.994196], [5.651328, 2.826307, 13.986457], [5.651328, 2.826307, 21.978718], [1.20585, 1.61956, 23.755436], [1.20585, 1.61956, 32.001073], [1.20585, 1.61956, 40.24671], [3.985532, 1.163294, 24.232689], [3.985532, 1.163294, 32.478326], [3.985532, 1.163294, 40.723963], [3.985532, 1.163294, 0.192562], [1.666468, 4.488706, 23.847565], [1.666468, 4.488706, 32.093202], [1.666468, 4.488706, 40.338839], [4.44615, 4.03244, 24.324818], [4.44615, 4.03244, 32.570455], [4.44615, 4.03244, 40.816092], [4.44615, 4.03244, 0.284691], [0.315267, 0.075631, 26.101536], [0.315267, 0.075631, 34.347173], [0.315267, 0.075631, 42.59281], [2.4985, 2.839456, 26.101536], [2.4985, 2.839456, 34.347173], [2.4985, 2.839456, 42.59281], [1.20585, 1.61956, 28.447637], [1.20585, 1.61956, 36.693274], [1.20585, 1.61956, 44.938911], [3.985532, 1.163294, 27.970384], [3.985532, 1.163294, 36.216021], [3.985532, 1.163294, 44.461658], [1.666468, 4.488706, 28.355507], [1.666468, 4.488706, 36.601144], [1.666468, 4.488706, 44.846781], [4.44615, 4.03244, 27.878254], [4.44615, 4.03244, 36.123891], [4.44615, 4.03244, 44.369528], [5.336733, 5.576369, 21.978718], [5.336733, 5.576369, 30.224355], [5.336733, 5.576369, 38.469992], [5.336733, 5.576369, 46.715629], [3.1535, 2.812544, 30.224355], [3.1535, 2.812544, 38.469992], [3.1535, 2.812544, 46.715629], [-0.0, -0.0, 24.040127], [-0.0, -0.0, 32.285764], [-0.0, -0.0, 40.531401], [2.826, 2.826, 24.040127], [2.826, 2.826, 32.285764], [2.826, 2.826, 40.531401], [2.826, 2.826, -0.0], [-0.0, -0.0, 28.162946], [-0.0, -0.0, 36.408583], [-0.0, -0.0, 44.65422], [2.826, 2.826, 28.162946], [2.826, 2.826, 36.408583], [2.826, 2.826, 44.65422], [2.85832, 5.519702, 26.101536], [2.85832, 5.519702, 34.347173], [2.85832, 5.519702, 42.59281], [0.006675, 2.719775, 26.101536], [0.006675, 2.719775, 34.347173], [0.006675, 2.719775, 42.59281], [2.79368, 0.132298, 21.978718], [2.79368, 0.132298, 30.224355], [2.79368, 0.132298, 38.469992], [2.79368, 0.132298, 46.715629], [5.645325, 2.932225, 30.224355], [5.645325, 2.932225, 38.469992], [5.645325, 2.932225, 46.715629]]}, "structure_after_relaxing_A": {"symbols": ["O", "O", "O", "O", "O", "O", "O", "O", "O", "O", "O", "O", "O", "O", "O", "O", "O", "O", "O", "O", "O", "O", "O", "O", "O", "O", "O", "O", "O", "O", "O", "O", "O", "Nb", "Nb", "Nb", "Nb", "Nb", "Nb", "Nb", "Nb", "Nb", "Nb", "Nb", "K", "K", "K", "K", "K", "K", "K", "K", "K", "K", "K", "O", "O", "O", "O", "O", "O", "O", "O", "O", "O", "O", "O", "O", "O", "O", "O", "O", "O", "O", "O", "O", "O", "O", "O", "O", "O", "O", "O", "O", "O", "O", "O", "O", "O", "O", "O", "O", "O", "O", "Sn", "Sn", "Sn", "Sn", "Sn", "Sn", "Sn", "Sn", "Sn", "Sn", "Sn", "Sn", "Sn", "Sr", "Sr", "Sr", "Pb", "Pb", "Pb", "Sr", "Sr", "Sr", "Sr", "Pb", "Pb", "Pb"], "cell": [[5.652, 0.0, 0.0], [0.0, 5.652, 0.0], [0.0, 0.0, 48.777038]], "positions": [[1.428364, 1.355771, 48.583642], [1.413109, 1.412932, 7.992041], [1.371083, 1.417676, 15.97648], [4.239109, 1.413068, 7.992481], [4.200511, 1.417548, 15.991741], [1.390281, 4.274245, 48.612299], [1.412891, 4.238932, 7.992041], [1.373573, 4.242603, 15.979756], [4.238891, 4.239068, 7.992481], [4.197544, 4.242132, 15.997133], [5.697294, 5.666056, 1.975099], [5.651492, 5.651653, 9.990326], [5.660953, 5.652767, 17.98468], [2.758488, 2.819599, 2.046188], [2.826508, 2.825653, 9.990326], [2.777605, 2.812491, 17.9811], [1.372392, 1.411291, 4.024573], [1.413109, 1.412932, 11.988611], [1.437351, 1.356386, 20.057754], [4.209493, 1.411938, 3.990836], [4.239109, 1.413068, 11.988171], [4.219171, 1.380387, 19.951328], [1.373058, 4.248743, 4.017714], [1.412891, 4.238932, 11.988611], [1.424223, 4.234257, 20.034581], [4.209765, 4.24534, 3.984451], [4.238891, 4.239068, 11.988171], [4.217493, 4.23617, 19.936417], [-0.019495, 0.000125, 5.999309], [0.000508, 0.000347, 13.986457], [2.819862, 2.828854, 6.002566], [2.825492, 2.826347, 13.986457], [2.927004, 2.809402, 21.926333], [-0.015632, 0.012068, 0.019923], [0.0, 0.0, 7.992261], [0.116067, 0.007067, 15.982511], [2.826, 2.826, 7.992261], [2.938035, 2.831792, 15.98367], [0.119569, 0.00692, 4.020538], [0.0, 0.0, 11.988391], [-0.012326, 0.108607, 19.987918], [2.944449, 2.831256, 3.978576], [2.826, 2.826, 11.988391], [2.831992, 2.940684, 19.98436], [2.854309, 5.659807, 1.999497], [2.825328, 5.651693, 9.990326], [2.846796, 5.681226, 17.964834], [0.023961, 2.837142, 1.988457], [0.000672, 2.825693, 9.990326], [0.024836, 2.856499, 17.980127], [2.854345, 0.002161, 6.006266], [2.826672, 0.000307, 13.986457], [5.676211, 2.828809, 6.007065], [5.651328, 2.826307, 13.986457], [5.65314, 2.880812, 22.015658], [1.253048, 1.566223, 23.868192], [1.20585, 1.61956, 32.001073], [1.201777, 1.622482, 40.267116], [4.002496, 1.155345, 24.110346], [3.985532, 1.163294, 32.478326], [3.979038, 1.158869, 40.712482], [4.287755, 1.41425, -0.023064], [1.67808, 4.479061, 23.885887], [1.666468, 4.488706, 32.093202], [1.666067, 4.490539, 40.354152], [4.418028, 4.054013, 24.249191], [4.44615, 4.03244, 32.570455], [4.442588, 4.034627, 40.809015], [4.237214, 4.303636, 0.006315], [0.26188, 0.084454, 26.104229], [0.315267, 0.075631, 34.347173], [0.278436, 0.084343, 42.593885], [2.535504, 2.824917, 26.10191], [2.4985, 2.839456, 34.347173], [2.524649, 2.82969, 42.594189], [1.186251, 1.638356, 28.409567], [1.20585, 1.61956, 36.693274], [1.147739, 1.667863, 44.870358], [3.965939, 1.141712, 27.989596], [3.985532, 1.163294, 36.216021], [3.950924, 1.115293, 44.530887], [1.68147, 4.502163, 28.327905], [1.666468, 4.488706, 36.601144], [1.706872, 4.519815, 44.801967], [4.472173, 4.005704, 27.903175], [4.44615, 4.03244, 36.123891], [4.495748, 3.974211, 44.470305], [5.5122, 5.61496, 21.929472], [5.34837, 5.573852, 30.22528], [5.336733, 5.576369, 38.469992], [5.470982, 5.589563, 46.721477], [3.144801, 2.81258, 30.224551], [3.1535, 2.812544, 38.469992], [3.069001, 2.836398, 46.703759], [0.019826, -0.017787, 24.041172], [0.0, 0.0, 32.285764], [-0.006323, -0.002272, 40.526931], [2.824833, 2.814362, 24.037982], [2.826, 2.826, 32.285764], [2.831327, 2.826732, 40.52751], [2.820741, 2.837129, -0.002522], [-0.005504, -0.004671, 28.163376], [0.0, 0.0, 36.408583], [0.010808, -0.00828, 44.655889], [2.834919, 2.82695, 28.161243], [2.826, 2.826, 36.408583], [2.815751, 2.811287, 44.65417], [2.85708, 5.540255, 26.071008], [2.85832, 5.519702, 34.347173], [2.854943, 5.52346, 42.590698], [0.05143, 2.702285, 26.070093], [0.006675, 2.719775, 34.347173], [0.033635, 2.703811, 42.600635], [2.814179, 0.097683, 22.039274], [2.793023, 0.130209, 30.219127], [2.79368, 0.132298, 38.469992], [2.827847, 0.040887, 46.755546], [5.640084, 2.932388, 30.208554], [5.645325, 2.932225, 38.469992], [5.584798, 2.898362, 46.715772]]}}, "run_times": ["r²SCAN relaxation of a strained layer in the DFT code, 4 runs (20 atoms): 16 to 119 s each on 16 vCPUs (AMD EPYC, Intel Xeon).", "r²SCAN bands and permittivity of a strained layer in the DFT code, 2 runs (20 atoms): 74 to 78 s each on 16 vCPUs (AMD EPYC, Intel Xeon).", "r²SCAN, HSE06, dielectric-dependent hybrid and spin–orbit levels of a strained layer in the DFT code, 2 runs (20 atoms): 92 to 127 s each on 16 vCPUs (AMD EPYC).", "r²SCAN relaxation of the superlattice (120 atoms): 438 s on 16 vCPUs (Intel Xeon)."]}